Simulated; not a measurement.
{"formula": "Ba3Hf2ZrO9", "space_group": "P-3m1", "property": "spin–orbit splittings at the band edges", "method": {"name": "r²SCAN with spin–orbit coupling", "program": "dft", "known_error": "In our tests on 11 semiconductors with no atom heavier than tellurium, r²SCAN's split-off energies were typically 5% under the measured ones (in Carrier and Wei, arXiv:cond-mat/0403409), while its gaps are usually too narrow, and its spin splittings have had only one test against measurement (Sakano et al., arXiv:1205.3005)."}, "notes": ["The bands, and so the gap, were made self-consistent with spin–orbit coupling, with no atom moved.", "The crystal has an inversion, which with time reversal keeps every level twofold, so no band's spins are split.", "The remaining notes are on the crystal's structure and ground state.", "The gap in r²SCAN is typically 20 to 30% too narrow, by our tests."], "values": {"r²SCAN_gap_without_the_coupling_eV": 4.01, "r²SCAN_gap_with_the_coupling_eV": 3.95, "valence_top_at": "A", "conduction_bottom_at": "Γ", "valence_spin_splitting_meV": 0, "valence_spin_splitting_coefficient_α_eV_Å": 0, "conduction_split_off_energy_eV": 0.19, "conduction_spin_splitting_meV": 0, "conduction_spin_splitting_coefficient_α_eV_Å": 0}, "structure": {"cell": {"a": 5.92, "c": 7.251}, "sites": [["Ba", "1a", 0, 0, 0], ["Ba", "2d", "1/3", "2/3", 0.3336], ["Hf", "2d", "1/3", "2/3", 0.8344], ["Zr", "1b", 0, 0, 0.5], ["O", "3e", 0.5, 0, 0], ["O", "6i", 0.1674, 0.8326, 0.6676]], "relaxed_in": "r²SCAN", "starting_structure": "a calculated one from the Alexandria database"}, "ground_state": {"method": "r²SCAN", "program": "dft", "energy_above_hull_meV_per_atom": 0, "magnetic_order": "none"}, "notes_on_the_results": {"notes": ["Without the coupling, the valence edge at A has three levels within 1.0 meV. With it, the second pair of levels there lies under 1 meV lower than the first, and the third 17 meV lower. The closest fit to one threefold level has a split-off energy of 17 meV. That doesn't count as a value, since unrelated levels can fit so small an energy by chance.", "Without the coupling, the conduction edge at Γ has three levels within 1.0 meV. With it, the second pair of levels there lies under 1 meV higher than the first, and the third 190 meV higher. That fits one threefold level which the crystal field has split, with a split-off energy of 190 meV, though the levels' orbitals weren't examined."]}, "run_times": {"this_property": ["r²SCAN+SOC single point with band energies (15 atoms, 4×4×4 k-mesh, with a search for the band edges over many further k-points): 16 s on 16 vCPUs (AMD EPYC)."]}}